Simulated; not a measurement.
{"formula": "Hf6C5", "space_group": "C2/m", "property": "surface energy and work function", "of": {"face": "(1 3 1)", "termination": "Hf6C5, with Hf6C5 at 2.32 Å beneath it as cut"}, "method": {"name": "r²SCAN on a slab", "program": "dft", "known_error": "In our r²SCAN tests, work functions were 0.2 eV too low on average and up to 0.7 (37 faces of 16 crystals), and five elements' mean surface energies within 21% of measurement; compounds' are untested."}, "notes": ["The surface stress is rough: in our test on one face of a metal, it went from 0.8 to 1.9 N/m with the mesh and the thickness.", "The cut breaks 37.1 Hf–Hf (3.20 to 3.43 Å) and 15.5 Hf–C (2.23 to 2.34 Å) bonds per nm², for the two new faces together.", "The slab is bare and stoichiometric. A learned potential (PET-OMat) chose its cut and starting positions, from which r²SCAN relaxed it. A reconstruction may have been missed, and no other thickness was tried.", "The values leave out spin–orbit coupling."], "values": {"surface_energy_J_per_m2": 2.0, "work_function_eV": 3.54, "tensile_surface_stress_averaged_over_directions_N_per_m": 2.9, "outer_atoms_move_out_from_slab_middle_A": {"Hf": -0.08, "C": 0.0}}, "structure": {"cell": {"a": 5.69, "b": 9.835, "c": 5.692, "beta": 109.53}, "sites": [["Hf", "4i", 0.2396, 0, 0.7618], ["Hf", "8j", 0.2408, 0.1738, 0.2462], ["C", "2a", 0, 0, 0], ["C", "4g", 0, 0.3321, 0], ["C", "4h", 0, 0.1668, 0.5]], "relaxed_in": "r²SCAN", "starting_structure": "a calculated one, made by putting other elements into a structure from the Materials Project or the Crystallography Open Database and relaxing it with the learned potential PET-OMat", "slab": {"atoms": 55, "thickness_A": 11.6, "surface_cell": {"a": 7.34, "b": 9.3, "gamma": 71.5}}}, "ground_state": {"method": "r²SCAN", "program": "dft", "energy_above_hull_meV_per_atom": 0, "magnetic_order": "none"}, "run_times": {"this_property": ["The learned potential PET-OMat, first guess at the structure, which DFT may not use (11 atoms): 11 s on 4 vCPUs (AMD EPYC).", "The learned potential PET-OMat, screening and relaxations of candidate slabs, 3 runs (at most 112 atoms): from 35 s (1 face) to 5.3 min (17 faces) on 16 vCPUs, summing to 6.9 min.", "r²SCAN relaxation in a fixed cell, 3 runs (cell with vacuum): from 73 s (55 atoms, 20 k-points, 6 steps) to 2.5 min (66 atoms, 24 k-points, 5 steps) on 16 vCPUs, summing to 5.1 min.", "r²SCAN single point, 4 runs: from 94 s (55 atoms, 54 k-points, cell with vacuum) to 3.5 min (66 atoms, 54 k-points, cell with vacuum) on 16 vCPUs, summing to 8.8 min.", "r²SCAN single point (11 atoms, 1,512 k-points): 6.4 min on 4 vCPUs (Intel Xeon Platinum 8175M).", "r²SCAN single point (11 atoms, 1,344 k-points): 3.0 min on 4 vCPUs (Intel Xeon 6975P-C).", "Together these used 6.2 vCPU-hours.", "These runs were for 3 cuts of its faces together."]}}